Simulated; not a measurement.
{"formula": "TiRh4Zn3", "space_group": "I4/mmm", "property": "optical response and colour of a metal", "method": {"name": "r²SCAN", "program": "dft", "known_error": "In our tests on 21 metals, its reflectance near 633 nm missed the measured one by 4 percentage points in the median, but by 19 to 28 in copper, TiN and AuAl₂, and in an earlier test by 38 in VN."}, "notes": ["The spectrum is that of independent particles, without local fields or spin–orbit coupling. The free electrons' damping isn't calculated, but taken as 0.1 eV. The transitions between bands are smeared by 0.1 eV, and their lifetimes, which would smooth peaks and dips, are left out.", "A reflectance is a flat surface's at normal incidence, and the colour is that of its mirror reflection in daylight. They and ε are means over polarisations. The film is free-standing and has that mean ε, and the sunlight is AM1.5G. The sphere is far smaller than the wavelength, and a value for a range is a mean over photon energy. The dip is the lowest clear local minimum from 390 to 750 nm, and its place is only rough.", "The lowest plasmon is taken as the first energy at which ε₁ rises through zero with an ε₂ under 2, or under 5 if that zero is sharp. The strongest peak of energy loss can lie far higher. Over 8 eV ε₁ often grazes zero, so the plasmon can be many eV wide, and another zero could have counted. Its energy hasn't been tested against measurement."], "structure": {"cell": {"a": 4.247, "c": 12.001}, "sites": [["Ti", "2a", 0, 0, 0], ["Rh", "8g", 0, 0.5, 0.126], ["Zn", "2b", 0, 0, 0.5], ["Zn", "4e", 0, 0, 0.2515]], "relaxed_in": "r²SCAN", "starting_structure": "a calculated one from the Alexandria database"}, "values": {"unscreened_plasma_energy_of_free_electrons_eV": 4.42, "least_unscreened_plasma_energy_over_polarisations_eV": 4.08, "polarisation_of_plasmon_and_onset": "across c", "lowest_plasmon_eV": 18.37, "interband_onset_eV": null, "reflectance_percent": {"450 nm": 57, "550 nm": 54, "633 nm": 54, "650 nm": 54}, "permittivity_at_633_nm": {"ε1": 5.7, "ε2": 25}, "dip_in_reflectance": {"wavelength_nm": 690, "reflectance_percent": 53}, "interband_ε2": {"0.5 eV": 30, "0.75 eV": 37, "1 eV": 33, "1.25 eV": 29, "1.5 eV": 26, "2 eV": 24, "3 eV": 20, "5 eV": 7.9}, "colour_CIELAB": {"L*": 78, "a*": 1, "b*": -2, "C*": 3}, "sunlight_absorbed_by_an_opaque_piece_percent": 42, "daylight_through_a_10_nm_film_percent": 19, "width_of_hyperbolic_range_eV": 0.0, "absorption_of_a_small_sphere_in_water_um2_per_um3": {"400 to 700 nm": 11, "700 to 1350 nm": 4.8}, "mean_interband_ε2_from_800_to_2500_nm": 32}, "ground_state": {"method": "r²SCAN", "program": "dft", "energy_above_hull_meV_per_atom": 0, "magnetic_order": "none"}, "notes_on_the_results": {"notes": ["The free electrons' plasma energy is 4.42 eV (4.6 across c and 4.1 along c). The plasmon is given for light polarised across c, where the crystal conducts best. That polarisation's ε₁ first rises through zero at 0.93 eV, but with an ε₂ of 32 that is too damped to count as a plasmon. The lowest zero that is sharp, or has little loss, is the plasmon at 18.37 eV.", "Up to 8 eV, the mean ε₂ of the transitions between bands has a local peak of 37 at 0.8 eV. For light polarised across c, the ε₂ of the transitions between bands is already over 1 at 0.3 eV, the lowest energy that is looked at, so no onset is given. A clear window, in which it stays under 1 just above the plasmon, is looked for only where the plasmon lies under 5 eV.", "The absorption of a small sphere of it in water has no strong, clear peak between 0.5 and 5 eV, but rises to 68 μm² per μm³ by 5 eV. The sphere's plasmon needs ε₁ near −3.5 and a small ε₂.", "From 0.58 eV to 0.92 eV, ε₁ is negative for one polarisation and positive for another, and that is the widest of several such stretches. But to count as hyperbolic it has to be larger in size than ε₂ in both, and no such range is 0.05 eV wide. Within that stretch it comes nearest at 0.69 eV, where ε is −11 + 36i across c and 11 + 49i along c."]}, "run_times": {"this_property": ["r²SCAN single point with independent-particle optics (8 atoms, 576 k-points, 119 bands, k·p interpolation between the k-points): 78 s on 4 vCPUs (AMD EPYC)."]}}